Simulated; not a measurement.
{"property": "XPS core-level shifts at a defect", "host": "diamond", "formula": "C", "space_group": "Fd-3m", "defect": "Ga on a site of C", "symbol": "Ga_C(-1)", "charge": -1, "series": ["Core-level shifts of the host's atoms around a guest on a site of C in diamond"], "method": "Every value is calculated by DFT, and not measured, in the plane-wave PAW program VASP 6.6.1. The cell has 216 sites, on a lattice from r²SCAN in our DFT code, with one mean-value k-point, a cutoff of 410 eV, a finer grid for the density than usual and the PAW files C and Ga_d_GW. The start is the lowest state of this charge in an earlier search of many sites, shapes and spins, in r²SCAN and HSE06. Its relaxation is in the meta-GGA r²SCAN, as a closed shell. That state's bonds, charges and core levels are used to choose at most three atoms, within 5.5 Å of the defect. On that structure, r²SCAN, the screened hybrid HSE06 and the GGA PBEsol give each one's binding energy as the difference of two total energies (ΔSCF), without and with a whole core hole. Its electron leaves the cell, the valence electrons relax, and the atoms and the other core electrons are held. The hole has no spin, and there is no spin–orbit coupling. Such an energy holds a constant of the PAW file, so only its shift is given, from a reference in the same supercell. Our own code aligns each cell with the perfect one by its far atoms' core levels, and takes out the potential of a charged defect's images, as Kumagai and Oba's point charges (Phys. Rev. B 89, 195205) in the crystal's calculated static permittivity. The warm-ups start from neutral atoms' density, which in a charged cell draws a harmless warning from VASP's mixer (BRMIX).", "definitions": "A positive shift is to a higher binding energy. It's that between two peaks of one sample, with one Fermi level, in the limit of few defects. A defect that moves the Fermi level also moves all the peaks together, which isn't counted. A charged defect's own potential is counted, with no screening by free carriers or by a nearby defect of the other sign. The initial-state part is from the Kohn–Sham core level in the ground state, and the screening part is the rest, which is negative where the electrons screen the hole better than at the reference. The final state is the one that an SCF with a closed shell reached, and there are no satellites, widths or intensities. Few atoms lie beside a dilute defect, so a shift doesn't show that its peak could be seen. A small v is a vacancy.", "lab_check": "This method missed its lab check, whose mark was a mean miss of 25%. On 36 shifts of a host's atom with one or two known bonds changed, r²SCAN's mean miss was 0.63 eV, or 56% of the measured shifts' mean size (59% in HSE06 and 52% in PBEsol). Of the 34 that were measured at 0.3 eV or more, it gave 33 the right sign and 1 almost no shift, but it gave the smaller shift of Si–H in silicon the wrong sign. All are lines of O, C, Si, Ge or As, so no metal's line was checked, and none was measured at a lone defect in a bulk crystal. They are of the same bond at a surface, at an interface or in a film, where its strain, screening and charge differ. Our shift was too large in 13 of the 14 where our defect was charged (mostly O–H), and too small in 15 of the 22 where it was neutral. On 6 shifts between two forms of a guest, mostly in heavily doped or implanted samples, r²SCAN's mean miss was 2.55 eV (89%), with every sign right. Most of that miss is from two shifts in SiO₂ between forms of opposite charge, which it made about 2.5 times too large.", "known_error": "In our tests in r²SCAN, a cell about twice as large moved 35 shifts at 16 charged defects by a mean 0.02 eV (1.5% of their mean size) and at most 0.08, and 12 shifts at 6 neutral ones by a mean 0.04 eV (6%) and at most 0.15, at a deep defect in silicon. A cutoff of 600 eV with harder PAW files for the light elements moved 20 shifts by a mean 0.01 eV (0.7%). Like atoms' core levels in the perfect cells differ by up to 0.04 eV, and mostly by under 0.01, so a shift of under 0.1 eV means little. Searching 47 defects again, with three times the random moves, found a state that was over 0.1 eV lower at 5 of their 154 stable charges (3%), all in oxides.", "notes": ["Ga's own line isn't given, as this defect is the reference for Ga's other forms in this crystal.", "With one k-point, atoms that should be alike beside a deep defect in silicon can differ in their places and shifts, and the most shifted of them is the one given. This host has shown the same error."], "lines": [{"line": "C 1s", "atom": "C4", "which": "the C whose bonds the defect changes most, or one of several such, which is on or near a site of its own, 1.8 Å from the nearest part of the defect", "neighbours_in_r²SCAN": "3 C at 1.50 Å and 1 Ga at 1.78 Å", "against": "the line of C in the perfect crystal", "shift_eV": {"r²SCAN": -2.78, "HSE06": -2.87, "PBEsol": -2.69}, "agreement_between_methods": "The three methods agree on the sign. They span 0.18 eV, or 6% of their mean size.", "parts_in_r²SCAN_eV": {"initial_state": -2.78, "screening": 0.0}, "alignment_and_images_included_in_r²SCAN_eV": -0.55, "reference_sites_in_r²SCAN": [{"neighbours": "4 C at 1.54 Å"}]}], "structure_in_r²SCAN": {"shape": "One Ga lies on a 4-fold site of C, with 4 C at 1.78 Å.", "largest_force_eV_per_Å": 0.02, "nearest_and_most_shifted_atoms": {"columns": "atom, x, y and z (Å from the defect's middle), and initial-state shift (eV; C 1s) from its own site in the perfect crystal, or for one of the defect's own atoms from its reference", "rows": ["Ga1 0.000 0.000 0.000 –", "C2 1.029 1.028 1.028 -2.78", "C3 -1.028 1.028 -1.029 -2.78", "C4 -1.028 -1.029 1.028 -2.78", "C5 1.029 -1.029 -1.029 -2.76", "C6 0.024 1.816 1.816 -0.86", "C7 -1.816 1.816 -0.025 -0.86", "C8 -1.816 -0.025 1.816 -0.86", "C9 1.817 1.816 0.024 -0.85", "C10 1.817 -0.025 -1.817 -0.85", "C11 1.817 -1.817 -0.025 -0.85", "C12 0.025 -1.817 -1.816 -0.85", "C13 1.817 0.024 1.817 -0.85", "C14 -0.025 1.817 -1.817 -0.86", "C15 -1.817 0.024 -1.817 -0.86", "C16 -1.817 -1.817 0.025 -0.86"]}, "primitive_cell_Å": ["0.0000 1.7799 -1.7799", "-1.7799 -1.7799 0.0000", "0.0000 1.7799 1.7799"], "supercell_matrix": [[-3, 0, 3], [-3, 0, -3], [-3, -6, -3]], "nearest_image_Å": 10.7}, "run_times": ["r²SCAN relaxation in VASP, with core levels and a triplet's single point (216 atoms): 266 s on 16 vCPUs (AMD EPYC).", "r²SCAN relaxation of the perfect cell in VASP, with core levels (216 atoms): 132 s on 16 vCPUs (AMD EPYC).", "r²SCAN single point in VASP, and its Bader charges in critic2 (216 atoms): 308 s on 16 vCPUs (AMD EPYC).", "r²SCAN single points without a core hole and with each, in VASP, from a semilocal warm-up, 2 runs (216 atoms): 195 to 305 s each on 16 vCPUs (AMD EPYC).", "HSE06 single point without a core hole, in VASP, from a semilocal warm-up, 2 runs (216 atoms): 305 to 541 s each on 16 vCPUs (AMD EPYC).", "HSE06 single point with a core hole, in VASP, from a semilocal warm-up, 2 runs (216 atoms): 361 to 525 s each on 16 vCPUs (AMD EPYC).", "PBEsol single points without a core hole and with each, in VASP, from a semilocal warm-up, 2 runs (216 atoms): 113 to 130 s each on 16 vCPUs (AMD EPYC).", "PBEsol single point without a core hole, in VASP, from a semilocal warm-up (216 atoms): 38 s on 16 vCPUs (Intel Xeon)."]}